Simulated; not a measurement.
{"formula": "CsNaHgS2", "space_group": "Cmme", "property": "band gap under pressure", "method": {"name": "r²SCAN+rVV10, from cells of slightly less and more volume with the shape and atoms relaxed, at 0 K", "program": "dft", "known_error": "In our tests of r²SCAN on nine mostly stiff crystals without moments, the gap's dE/d ln V was on average 1.0 eV from the measured one and its dE/dP 7 meV per GPa, though a soft crystal's error per GPa can be many times that."}, "notes": ["The slopes leave out spin–orbit coupling, which can change them.", "The remaining notes are on the crystal's structure and ground state.", "The gap in r²SCAN+rVV10 is typically 20 to 30% too narrow, by our tests."], "values": {"gap_slope_with_pressure_meV_per_GPa": 79.1, "gap_slope_with_log_volume_eV": -1.56, "least_direct_gap_slope_with_log_volume_eV": -1.78, "hydrostatic_bulk_modulus_GPa": 19.7}, "structure": {"cell": {"a": 6.49, "b": 14.624, "c": 6.222}, "sites": [["Cs", "4g", 0, 0.25, 0.2603], ["Na", "4a", 0.25, 0, 0], ["Hg", "4d", 0, 0, 0.5], ["S", "8m", 0, 0.1145, 0.76]], "relaxed_in": "r²SCAN+rVV10", "starting_structure": "a calculated one from the Alexandria database"}, "ground_state": {"method": "r²SCAN+rVV10", "program": "dft", "energy_above_hull_meV_per_atom": 0, "band_gap_eV": 2.81, "band_gap_with_spin_orbit_eV": 2.81, "magnetic_order": "none"}, "notes_on_the_results": {"notes": ["With 2% less and more volume (steps of 0.02 in ln V), and the shape and atoms relaxed, the pressure changes by +0.41 and −0.37 GPa, which is a bulk modulus of 19.7 GPa. Each 1% of volume changes a by 0.42%, b by 0.32% and c by 0.26%.", "The r²SCAN+rVV10 gap changes by +30 meV when squeezed and by −32 meV when stretched, so dE/d ln V is −1.56 eV and dE/dP is 79.1 meV per GPa.", "The least direct gap changes by +35 meV when squeezed and by −36 meV when stretched, so its dE/d ln V is −1.78 eV and its dE/dP is 90.5 meV per GPa."]}, "run_times": {"this_property": ["r²SCAN+rVV10 relaxation in a fixed cell, 8 runs (10 atoms, 144 k-points): from 10 s to 18 s (both of those: 3 steps) on 16 vCPUs (Intel Xeon), summing to 1.8 min.", "r²SCAN+rVV10 single point with band energies, 3 runs (10 atoms, 36 k-points, bands at 30 k-points): 16 to 18 s each on 4 vCPUs (Intel Xeon), summing to 51 s.", "Together these used 32 vCPU-minutes."]}}